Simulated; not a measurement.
{"formula": "Ba2BN2F", "space_group": "Pnma", "property": "point defect", "of": {"defect": "Be on B's site"}, "method": {"name": "r²SCAN supercell at one k-point, searched from several starting structures in PBEsol, corrected for its size, and set against HSE06's band edges", "program": "VASP 6.6.1, with our DFT code for the band edges and the permittivity, and pydefect 0.10.1 for the correction", "known_error": "Twenty-four acceptors' levels were 0.26 eV from measured ones on average, and mostly too deep; formation energies were 0.5 eV off for Schottky and Frenkel pairs, nearly all in halides, and a like calculation of neutral oxygen vacancies was 0.8 eV off."}, "notes": ["Charges from +1 to −1 were calculated, in a supercell of 72 atoms whose images lie 10.5 Å apart. There, at one mean-value k-point, away from Γ, VASP relaxed nine defect structures with PBEsol, and then, with r²SCAN, the best at each charge that the defect held. A relaxation stops, often at its first step in the second functional, once it is predicted to gain under 4 meV more in the first or 8 meV in the second, and that gain is counted. One that runs out of steps may have up to 50 meV left. The size correction (after Kumagai and Oba) uses a static permittivity of 12.8 to 13.0 by axis.", "The remaining notes are on the crystal's structure and ground state.", "The gap in r²SCAN is typically 20 to 30% too narrow, by our tests."], "caution": "Some of these results are doubtful; see the notes after them.", "structure": {"cell": {"a": 10.607, "b": 4.192, "c": 10.536}, "sites": [["Ba", "4c", 0.0287, 0.25, 0.1654], ["Ba", "4c", 0.1777, 0.25, 0.5144], ["B", "4c", 0.2226, 0.25, 0.8299], ["N", "4c", 0.1422, 0.25, 0.9293], ["N", "4c", 0.3111, 0.25, 0.7397], ["F", "4c", 0.4495, 0.25, 0.0949]], "relaxed_in": "r²SCAN", "starting_structure": "a guess, made by putting other elements into another crystal's structure, and relaxing or resizing it with learned potentials"}, "values": {"host_band_gap_eV": 3.69, "stable_charges": [0, -1], "transition_levels": [{"charges": "0/-1", "above_valence_band_eV": 1.01, "below_conduction_band_eV": 2.68}], "formation_energy_with_fermi_level_at_valence_band_top_eV": {"0": 1.9, "-1": 2.91}, "formation_energy_with_fermi_level_in_mid_gap_eV": 1.06, "growth_for_these_energies": {"favours_the_defect": "most", "chemical_potentials_from_elements_at_0_K_eV": {"Be": -1.65, "B": -2.91}, "in_equilibrium_with": ["N₂ gas at 1000 K and 1 bar", "solid BaF₂ from the Materials Project", "solid Ba₁₂N₇ from our own calculations", "solid BaBe₂N₂ from the Materials Project"]}, "unpaired_electrons": {"0": 1, "-1": 0}, "capture_of_a_carrier": {"charge_before": 0, "captures": "electron", "zero_phonon_line_eV": 2.68, "relaxation_energy_eV": 0.61, "mean_phonon_energy_meV": 48, "huang_rhys_factor": 12.6, "classical_barrier_to_nonradiative_capture_eV": 1.75, "emission_peak_if_radiative_eV": 2.07, "emission_width_at_300_K_eV": 0.47}}, "ground_state": {"method": "r²SCAN", "program": "our DFT code", "energy_above_hull_meV_per_atom": 0, "magnetic_order": "none"}, "notes_on_the_results": {"notes": ["Aligned by the mean electrostatic potential, HSE06's valence-band top lies 0.48 eV below r²SCAN's, and its conduction-band bottom 0.32 eV above r²SCAN's, whose gap is 2.89 eV with the supercell's settings. Unless it is said below, a deep level stays put while those edges move, so its depth changes by that edge's shift.", "At a charge of −1, it has 2 N at 1.50 to 1.52 Å, where B had 2 N at 1.34 Å. At a charge of 0, with one unpaired electron and 79% of the atoms' spin on two N, it has 2 N at 1.50 Å, where B had 2 N at 1.34 Å.", "At a charge of 0 the defect can capture an electron from the conduction-band bottom, which frees 2.68 eV. The atoms then move, by 3.1 amu^½ Å in mass-weighted distance, and give 0.61 eV to phonons, so the emission peaks at 2.07 eV. Of that relaxation, 0.32 eV is the correction for the cell's size, mostly for the ions' polarisation beyond it. The motion and its forces are only those within the cell. By the forces that set off that motion, the phonons' mean energy is 48 meV, and so the Huang–Rhys factor is 13. That makes the band 0.41 eV wide at half its height in the cold, and 0.47 eV at 300 K. The two states' parabolas cross 1.7 eV up, which is the classical barrier to capture without light. Any error in HSE06's gap passes into these energies. Stiff modes rule the phonons' mean energy, so the Huang–Rhys factor is a lower bound. In our tests in GaN, this method's emission peaks were 0.15 to 0.9 eV too low.", "F₂ and N₂ are taken as no richer than at 1000 K and 1 bar, and all else is at 0 K. With the Fermi level less than 0.78 eV below the conduction-band bottom its energy is below zero, so it would form until it had pushed the Fermi level back.", "Only the nearest neighbours are listed, so longer bonds may be left out. HSE06 often makes so wide a gap too narrow, by a few tenths of an eV or, in the widest, by over 2 eV, so levels may lie further from one edge or both than is given, and one just inside the true gap may be missed. The edges' error also passes into the formation energies of charged states, and of those with a shallow or localised carrier."]}, "run_times": {"this_property": ["Our DFT code, r²SCAN single point (24 atoms, 24 k-points): 17 s on 4 vCPUs (AMD EPYC).", "Our DFT code, HSE06 single point with band energies (24 atoms, 32 k-points, bands at 1 k-point): 1.7 min on 32 vCPUs (AMD EPYC).", "Our DFT code, r²SCAN single point with band energies (24 atoms, 63 k-points, bands at 4 k-points): 26 s on 4 vCPUs (AMD EPYC).", "Our DFT code, r²SCAN DFPT Γ-point phonons, permittivity and Born charges with their ground state (24 atoms, 32 k-points, further k-points of its own for the field's response): 66 s on 16 vCPUs (AMD EPYC).", "pydefect, finite-size charge corrections, 11 runs: 2 to 5 s each on 4 vCPUs (AMD EPYC), summing to 26 s.", "Its runs, timed or not, include those on the perfect crystal, and any on an element, but not those behind its hull of competing phases."]}}